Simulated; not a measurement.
{"formula": "NaAsF6", "space_group": "R-3", "property": "surface energy and band edges", "of": {"face": "(1 0 -1 4)", "termination": "F, with F at 0.72 Å beneath it as cut"}, "method": {"name": "r²SCAN on a slab, with HSE06 for the band edges that are marked so", "program": "dft", "known_error": "In our tests on ten faces, ionisation energies were on average 0.4 eV off in HSE06 and 0.8 in r²SCAN, and up to 1.1 and 1.7 too low (MgO), and seven faces' affinities 0.3 and 0.4 eV off on average, and up to 0.9 and 1.2; the surface energy is untested."}, "notes": ["The band edges are the crystal's own, and leave out the face's states in the gap.", "The cut isn't flat, but goes round some atoms.", "The cut breaks 10.2 Na–F (2.29 Å) bonds per nm², for the two new faces together.", "The slab is bare and stoichiometric. A learned potential (PET-OMat) chose its cut and starting positions, from which r²SCAN relaxed it, with its middle held. A reconstruction may have been missed.", "The remaining notes are on the crystal's structure and ground state.", "The gap of a halide in r²SCAN is typically 25 to 35% too narrow, by our tests."], "caution": "Some of these results are doubtful; see the notes after them.", "values": {"surface_energy_J_per_m2": 0.24, "ionisation_energy_eV": 10.48, "electron_affinity_eV": 3.8, "ionisation_energy_hse06_eV": 11.71, "electron_affinity_hse06_eV": 3.42, "gap_at_face_eV": 6.01, "filled_surface_states_above_valence_top_eV": 0.67, "tensile_surface_stress_averaged_over_directions_N_per_m": 0.2, "outer_atoms_move_out_from_slab_middle_A": {"F": 0.04}}, "structure": {"cell": {"a": 5.154, "c": 14.157}, "sites": [["Na", "3a", 0, 0, 0], ["As", "3b", 0, 0, 0.5], ["F", "18f", 0.0112, 0.2806, 0.571]], "relaxed_in": "r²SCAN", "starting_structure": "a calculated one from the Materials Project", "slab": {"atoms": 48, "thickness_A": 16.6, "surface_cell": {"a": 5.15, "b": 7.59, "gamma": 90.0}}}, "ground_state": {"method": "r²SCAN", "program": "dft", "energy_above_hull_meV_per_atom": 0, "magnetic_order": "none"}, "notes_on_the_results": {"notes": ["The gap is wider than any in our tests, so the band edges may be off by more than in those."]}, "run_times": {"this_property": ["The learned potential PET-OMat, first guess at the structure, which DFT may not use (8 atoms): 9 s on 4 vCPUs (AMD EPYC).", "The learned potential PET-OMat, screening and relaxations of candidate slabs, 3 runs (at most 128 atoms): from 72 s (1 face) to 9.9 min (14 faces) on 16 vCPUs (AMD EPYC), summing to 13 min.", "r²SCAN relaxation in a fixed cell, 6 runs (cell with vacuum): from 9 s (24 atoms, 12 k-points, 4 steps) to 39 s (80 atoms, 8 k-points, 5 steps) on 16 vCPUs (AMD EPYC), summing to 2.3 min.", "r²SCAN single point, 6 runs: from 8 s (8 atoms, 108 k-points) to 25 s (24 atoms, 16 k-points, cell with vacuum) on 4 vCPUs (AMD EPYC), summing to 90 s.", "r²SCAN single point, 6 runs (cell with vacuum): from 10 s (32 atoms, 12 k-points) to 31 s (80 atoms, 12 k-points) on 16 vCPUs (AMD EPYC), summing to 1.7 min.", "r²SCAN single point with band energies, 3 runs (cell with vacuum): from 32 s (40 atoms, 16 k-points, bands at 38 k-points) to 71 s (80 atoms, 12 k-points, bands at 29 k-points) on 16 vCPUs (AMD EPYC), summing to 2.4 min.", "r²SCAN single point with band energies (8 atoms, 4×4×4 k-mesh, bands at 1 k-point): 5 s on 4 vCPUs (AMD EPYC).", "HSE06 single point (8 atoms, 4×4×4 k-mesh): 9 s on 16 vCPUs (AMD EPYC).", "HSE06 single point, 3 runs (cell with vacuum): from 31 s (24 atoms, 9 k-points) to 47 s (48 atoms, 6 k-points) on 16 vCPUs (AMD EPYC), summing to 1.9 min.", "Together these used 5.9 vCPU-hours.", "These runs were for 3 cuts of its faces together."]}}